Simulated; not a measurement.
{"formula": "CaGeCl4", "space_group": "C2", "property": "spin–orbit splittings at the band edges", "method": {"name": "r²SCAN with spin–orbit coupling", "program": "dft", "known_error": "In our tests on 11 semiconductors with no atom heavier than tellurium, r²SCAN's split-off energies were typically 5% under the measured ones (in Carrier and Wei, arXiv:cond-mat/0403409), while its gaps are usually too narrow, and its spin splittings have had only one test against measurement (Sakano et al., arXiv:1205.3005)."}, "notes": ["The bands, and so the gap, were made self-consistent with spin–orbit coupling, with no atom moved.", "Coordinates of k are in the reciprocal axes of the conventional cell.", "The remaining notes are on the crystal's structure and ground state.", "The gap of a halide in r²SCAN+rVV10 is typically 25 to 35% too narrow, by our tests."], "values": {"r²SCAN_gap_without_the_coupling_eV": 3.59, "r²SCAN_gap_with_the_coupling_eV": 3.57, "valence_top_at": "near k = (0.01, 0.39, 0)", "conduction_bottom_at": "near k = (0.92, 0, 0)", "valence_spin_splitting_meV": 3, "conduction_spin_splitting_meV": 7, "conduction_spin_splitting_coefficient_α_eV_Å": 0.08}, "structure": {"cell": {"a": 13.297, "b": 4.095, "c": 6.868, "beta": 120.16}, "sites": [["Ca", "2a", 0, 0, 0], ["Ge", "2b", 0, 0.5414, 0.5], ["Cl", "4c", 0.1226, 0.5037, 0.9521], ["Cl", "4c", 0.1256, 0.9374, 0.4623]], "relaxed_in": "r²SCAN+rVV10", "starting_structure": "a calculated one from the Open Quantum Materials Database"}, "ground_state": {"method": "r²SCAN+rVV10", "program": "dft", "energy_above_hull_meV_per_atom": 52, "magnetic_order": "none"}, "notes_on_the_results": {"notes": ["Without the coupling, neither edge is a threefold level that lies clear of the other bands, so no split-off energy is given.", "Spins at the valence edge: the band's two branches lie 3.1 meV apart. The edge is a valley away from the k-points at which time reversal makes them meet, so it has no linear coefficient.", "Spins at the conduction edge: the band's two branches lie 7.2 meV apart. The edge lies 0.046 Å⁻¹ from the zone-boundary point k = (1, 0, 0), where time reversal makes them meet, and 1.1 meV lower than the band there. Near that point they part by 2αk, with a linear coefficient α of 0.08 eV Å along [2 0 1], under 0.05 along [0 1 0], and next to nothing at right angles to both. The spins keep mostly to one axis, roughly along [0 0 1]. Their component along it makes up 91% of their squared length, with each direction of k weighted by its splitting squared. Rashba's pattern makes up 47% of the spins' squared length, with the same weights."]}, "run_times": {"this_property": ["r²SCAN single point, 2 runs (6 atoms): 7 s (60 k-points) and 14 s (240 k-points) on 4 vCPUs (Intel Xeon).", "r²SCAN single point with band energies, 2 runs (6 atoms, 60 k-points): 9 s (bands at 18 k-points) and 21 s (bands at 110 k-points) on 4 vCPUs (Intel Xeon).", "r²SCAN+SOC single point with band energies (6 atoms, 60 k-points, with a search for the band edges over many further k-points): 31 s on 16 vCPUs (Intel Xeon).", "Together these used 12 vCPU-minutes."]}}